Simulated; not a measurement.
{"formula": "Sc6RuTe2", "space_group": "P-62m", "property": "relaxed structure and formation energy", "method": {"name": "r²SCAN", "program": "dft", "known_error": "On compounds other than oxides and halides in our tests, it missed measured formation enthalpies by 0.06 eV per atom and volumes by 1.6% on average. Its competing phases and elements may have used one too. Put on one zero, their energies agreed within 0.13 meV per atom in nine of ten, but about one magnetic run in fifty ended in another state."}, "notes": ["A learned potential took the relaxation's first steps, and DFT finished it. No distortion of lower symmetry was looked for, except any that an order of spins or orbitals brings, so the crystal may be unstable against one.", "The values with spin–orbit coupling rest on a further run, with no atom moved. All the others leave it out.", "The hull is built from a list of measured and predicted phases of these elements, in the same method. Most of those were relaxed by a learned potential and then loosely by DFT, which in a few left the potential's cell as it was.", "In our tests the cohesive energies of 22 transition metals missed by 0.4 eV per atom on average, and a compound carries its elements' errors in proportion.", "The states at the Fermi level are averaged over about 0.1 eV.", "A label such as Sc1 counts that element's sites, in the structure's order.", "Our list of phases has no other structure of this formula, so none was compared.", "The relaxed crystal is itself among the listed phases, one from the Materials Project."], "caution": "Some of these results are doubtful; see the notes after them.", "structure": {"cell": {"a": 7.733, "c": 3.838}, "sites": [["Sc", "3f", 0.387, 0, 0], ["Sc", "3g", 0.762, 0, 0.5], ["Ru", "1a", 0, 0, 0], ["Te", "2d", "1/3", "2/3", 0.5]], "relaxed_in": "r²SCAN", "before_relaxation": {"source": "a calculated one from the Materials Cloud three-dimensional crystals database, as copied in the data set Massive Atomic Diversity", "space_group": "P-62m", "cell": {"a": 7.657, "c": 3.767}, "sites": [["Sc", "3f", 0.3892, 0, 0], ["Sc", "3g", 0.7603, 0, 0.5], ["Ru", "1a", 0, 0, 0], ["Te", "2d", "1/3", "2/3", 0.5]]}}, "values": {"formation_energy_eV_per_atom": -0.793, "energy_above_hull_meV_per_atom": 0, "cohesive_energy_eV_per_atom": 4.68, "band_gap_eV": 0.0, "states_at_fermi_level_per_eV_per_atom": 0.96, "unenhanced_sommerfeld_coefficient_mJ_per_K2_per_mol_of_atoms": 2.27, "density_g_per_cm3": 5.23, "volume_Å3_per_atom": 22.09, "magnetic_order": "none", "formation_energy_with_spin_orbit_eV_per_atom": -0.787, "band_gap_with_spin_orbit_eV": 0.0, "states_at_fermi_level_with_spin_orbit_per_eV_per_atom": 0.96, "dimensions_of_bonding": 3, "is_polar": false, "nearest_neighbours_Å": {"Sc–Ru": 2.66, "Sc–Te": 3.01}, "neighbours": {"Sc1": "1 Ru at 2.99 Å, 4 Te at 3.07 Å and 6 Sc (4 at 3.24 and 2 at 3.48 Å)", "Sc2": "2 Ru at 2.66 Å (92° apart), 2 Te at 3.01 Å and 8 Sc (2 at 3.19, 4 at 3.24 and 2 at 3.48 Å)", "Ru": "9 Sc (6 at 2.66 and 3 at 2.99 Å) [tricapped trigonal prism]", "Te": "9 Sc (3 at 3.01 and 6 at 3.07 Å)"}, "shortest_distances_of_other_pairs_Å": {"Ru–Ru": 3.84}, "lowest_mixture_of_other_formulas": [{"formula": "Sc2Te", "space_group": "Pnma", "share_of_atoms": 0.667, "formation_energy_eV_per_atom": -0.924, "structure_is_from": "the Materials Project"}, {"formula": "Sc2Ru", "space_group": "I4/mmm", "share_of_atoms": 0.333, "formation_energy_eV_per_atom": -0.506, "structure_is_from": "OQMD"}], "energy_above_that_mixture_meV_per_atom": -8}, "notes_on_the_results": {"notes": ["In a separate calculation of its elastic constants at 0 K, a strain lowered the structure's energy, so it came out mechanically unstable. These values are for it undistorted.", "The formation energy is relative to hcp Sc (ferromagnetic in r²SCAN, unlike the real metal; the moments lower it by about 40 meV per atom), hcp Ru and trigonal Te.", "No lower state came from starting with parallel or opposed spins."]}, "run_times": {"relaxation_and_ground_state": ["r²SCAN single point, 17 runs (9 atoms): from 11 s (225 k-points, light settings) to 49 s (225 k-points, spin-polarised, light settings) on 4 vCPUs (AMD EPYC), summing to 8.2 min.", "r²SCAN single point, 2 runs (18 atoms, spin-polarised, light settings): 31 s (5×5×5 k-mesh) and 59 s (162 k-points) on 16 vCPUs (AMD EPYC).", "r²SCAN relaxation (9 atoms, 250 k-points, 4 steps): 22 s on 4 vCPUs (AMD EPYC).", "r²SCAN single point with band energies (9 atoms, 250 k-points, bands at 128 k-points): 9 s on 16 vCPUs (AMD EPYC).", "r²SCAN single point with density of states (9 atoms, 128 k-points, 1,024-point k-mesh for the density of states): 22 s on 4 vCPUs (AMD EPYC).", "r²SCAN+SOC single point with density of states (9 atoms, 128 k-points, 1,024-point k-mesh for the density of states): 24 s on 16 vCPUs (AMD EPYC).", "Together these used 68 vCPU-minutes."]}}